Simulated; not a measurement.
{"formula": "Li3N", "space_group": "P6/mmm", "property": "Seebeck coefficient against doping and temperature", "of": {"carriers": "electrons"}, "method": {"name": "Boltzmann equation at a constant relaxation time, on HSE06's bands with spin–orbit coupling, as our own script fitted them to its levels and r²SCAN's", "program": "The DFT code and BoltzTraP2 26.3.1", "known_error": "In our only tests with gaps over 1 eV in r²SCAN, on three oxides and TiCoSb, whose gaps reach 2.2 eV, it fell short of all 14 measured coefficients, typically by a third."}, "notes": ["BoltzTraP2 interpolated the bands from 151 k-points that symmetry leaves distinct, and misses further points near the edges by about 1 meV.", "Each mass is that of one parabolic band with as many electrons and the same conductivity or Seebeck coefficient.", "The values without an axis are for grains of all orientations side by side.", "While one sign of carrier conducts, the coefficient depends on how the relaxation time changes with energy, and not on its length. The second set of values has scattering in proportion to the density of states, which in doped crystals missed measurements by more, nearly always falling short, and sometimes had the wrong sign.", "Doping only moves the Fermi level in the static crystal's bands, which is crude at 10²¹ per cm³. Phonon drag and polarons are left out, and whether the crystal can be so doped or so heated isn't calculated.", "The remaining notes are on the crystal's structure and ground state.", "The gap in r²SCAN is typically 20 to 30% too narrow, by our tests."], "structure": {"cell": {"a": 3.61, "c": 3.856}, "sites": [["Li", "1a", 0, 0, 0], ["Li", "2d", "1/3", "2/3", 0.5], ["N", "1b", 0, 0, 0.5]], "relaxed_in": "r²SCAN", "starting_structure": "a measured one from the Crystallography Open Database"}, "values": {"net_doping_per_cm3": [1e+18, 1e+19, 1e+20, 1e+21], "seebeck_coefficient_microvolt_per_K": {"300 K": [-406, -232, -118, -33], "600 K": [-560, -366, -194, -64], "900 K": [-631, -434, -246, -93]}, "seebeck_coefficient_with_scattering_by_density_of_states_microvolt_per_K": {"300 K": [-303, -123, -50, -17], "600 K": [-431, -240, -105, -35], "900 K": [-518, -323, -158, -53]}, "seebeck_coefficient_by_axis_microvolt_per_K": {"a": {"300 K": [-405, -231, -118, -32], "600 K": [-558, -365, -193, -63], "900 K": [-629, -432, -244, -91]}, "c": {"300 K": [-407, -234, -119, -34], "600 K": [-562, -368, -196, -66], "900 K": [-633, -436, -249, -96]}}, "conductivity_over_relaxation_time_1e18_per_ohm_m_s": {"300 K": [0.078, 0.77, 7.2, 63], "600 K": [0.073, 0.72, 7.0, 62], "900 K": [0.069, 0.69, 6.8, 61]}, "conductivity_over_relaxation_time_by_axis_1e18_per_ohm_m_s": {"a": {"300 K": [0.073, 0.72, 6.7, 57], "600 K": [0.068, 0.67, 6.5, 57], "900 K": [0.064, 0.64, 6.2, 55]}, "c": {"300 K": [0.088, 0.87, 8.3, 75], "600 K": [0.083, 0.83, 8.1, 74], "900 K": [0.08, 0.8, 7.9, 73]}}, "fermi_level_above_the_conduction_band_bottom_eV": {"300 K": [-0.04, 0.03, 0.13, 0.39], "600 K": [-0.17, -0.05, 0.1, 0.38], "900 K": [-0.33, -0.15, 0.05, 0.37]}, "conductivity_mass_in_electron_masses": {"300 K": [0.36, 0.37, 0.39, 0.45], "600 K": [0.39, 0.39, 0.4, 0.45], "900 K": [0.41, 0.41, 0.42, 0.46]}, "seebeck_mass_in_electron_masses": {"300 K": [0.51, 0.58, 0.96, 1.1], "600 K": [0.83, 0.86, 0.98, 1.1], "900 K": [0.97, 0.97, 1.0, 1.1]}, "highest_power_factor_over_relaxation_time_1e10_W_per_m_K2_s": {"300 K": 10, "600 K": 31, "900 K": 56}, "doping_at_that_power_factor_per_cm3": {"300 K": 2e+20, "600 K": 3e+20, "900 K": 5e+20}, "seebeck_coefficient_at_that_power_factor_microvolt_per_K": {"300 K": -98, "600 K": -123, "900 K": -132}, "with_a_coefficient_of_at_least_100_microvolt_per_K": {"highest_power_factor_over_relaxation_time_1e10_W_per_m_K2_s": {"300 K": 10}, "doping_at_that_power_factor_per_cm3": {"300 K": 1e+20}, "seebeck_coefficient_at_that_power_factor_microvolt_per_K": {"300 K": -102}}, "gap_of_these_bands_eV": 2.0}, "ground_state": {"method": "r²SCAN", "program": "dft", "energy_above_hull_meV_per_atom": 0, "magnetic_order": "none"}, "notes_on_the_results": {"notes": ["The bands are r²SCAN's, corrected by a fit to HSE06's own levels at 76 k-points. Near the edges the fit misses a point that is left out of it by about 1 meV, on average.", "The bands have a gap of 2.00 eV, against a gap of 1.48 eV in r²SCAN with spin–orbit coupling.", "Within 0.3 eV of their bottom, the conduction bands have minima at Γ (one valley) and at L (3 valleys, 0.09 eV higher). Valleys with a barrier of under 15 meV between them count as one.", "The highest power factor is sought among the dopings of 10¹⁷ to 10²¹ per cm³ that give the coefficient the carriers' own sign, and leave the Fermi level within 0.5 eV of the gap. At 300 K its coefficient is under 100 μV/K in size, so the carriers' own conduction of heat would leave a poor thermoelectric."]}, "run_times": {"this_property": ["r²SCAN+SOC single point with band energies, 5 runs (4 atoms, 294 k-points): from 6 s (bands at 18 k-points) to 8 s (bands at 84 k-points) on 4 vCPUs (AMD EPYC), summing to 34 s.", "Gaussian-process model of a hybrid's correction to the bands, 3 runs: 1 s each on 4 vCPUs (AMD EPYC), summing to 3 s.", "HSE06+SOC single point with band energies, 2 runs (4 atoms, 6×6×6 k-mesh, light settings): 15 s (bands at 28 k-points) and 16 s (bands at 20 k-points) on 16 vCPUs (AMD EPYC).", "BoltzTraP2, band interpolation and Boltzmann transport (4 atoms, 3 bands, 151 irreducible k-points): 6 s on 4 vCPUs (AMD EPYC).", "BoltzTraP2, band interpolation and search for valleys (4 atoms, 3 bands, 151 irreducible k-points): 4 s on 4 vCPUs (AMD EPYC).", "Together these used 11 vCPU-minutes."]}}